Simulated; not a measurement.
{"formula": "Ca2Al3Si4", "space_group": "Cmc2_1", "property": "Bader charges", "method": {"name": "r²SCAN, with Bader's analysis of the density", "program": "our DFT code", "known_error": "In our tests on over 100 crystals, our DFT code's and VASP's mean charges of an element differed by 0.01 e in the median, and by about 0.3 e at most, in perchlorates, where our DFT code's match a calculation with all the electrons."}, "notes": ["Sites are numbered by element in the order of the structure's list, and are given only where an element's atoms differ by 0.05 e or more.", "A Bader charge is not an oxidation state: in a salt it's usually smaller, and in an alloy it also counts how the atoms share the space.", "Our own script averages the atoms' charges, and gives any maximum of the density on a bond between two like atoms of a non-metal or metalloid to those atoms.", "Electrons between the atoms, as in an electride, count as an atom's unless the density has a maximum there."], "values": {"mean_charges_e": {"Ca": 1.32, "Al": 0.86, "Si": -1.3}, "charges_of_unlike_sites_e": {"Al1": 0.69, "Al2": 1.2, "Al3": 0.68, "Si1": -1.19, "Si2": -1.41}, "mean_basin_volumes_Å3": {"Ca": 13.6, "Al": 14.0, "Si": 24.6}}, "structure": {"cell": {"a": 5.743, "b": 14.795, "c": 7.904}, "sites": [["Ca", "4a", 0, 0.1385, 0], ["Ca", "4a", 0, 0.352, 0.1853], ["Al", "4a", 0, 0.0701, 0.592], ["Al", "4a", 0, 0.2556, 0.5592], ["Al", "4a", 0, 0.4462, 0.5367], ["Si", "8b", 0.2155, 0.3119, 0.8295], ["Si", "8b", 0.2327, 0.0244, 0.3104]], "relaxed_in": "r²SCAN", "starting_structure": "a calculated one from the Materials Cloud three-dimensional crystals database, as copied in the data set Massive Atomic Diversity"}, "ground_state": {"method": "r²SCAN", "program": "our DFT code", "energy_above_hull_meV_per_atom": 194, "magnetic_order": "none"}, "run_times": {"this_property": ["Our DFT code, r²SCAN single point with Bader charges (18 atoms, 300 k-points): 19 s on 16 vCPUs (AMD EPYC)."]}}